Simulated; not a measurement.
{"formula": "Gd2SiO5", "space_group": "C2/c", "property": "surface energy and band edges", "of": {"face": "(2 0 -1)", "termination": "O, with O at 0.89 Å beneath it as cut"}, "method": {"name": "r²SCAN on a slab, with HSE06 for the band edges that are marked so", "program": "dft", "known_error": "Magnets with a gap are untested, and on ten faces of other crystals ionisation energies were on average 0.8 eV too low in r²SCAN and 0.4 eV off in HSE06, and up to 1.7 and 1.1 too low."}, "notes": ["The slab was started in the crystal's magnetic order, and no other was tried at the face.", "The band edges are the crystal's own, and leave out the face's states in the gap.", "The moments are sizes, for each element's outermost atoms, however deep those lie. Each is within a sphere whose radius is about 0.4 of its atom's shortest bond, so a change in that bond at the face changes the value by that alone.", "The cut isn't flat, but goes round some atoms.", "The cut breaks 12.9 Gd–O (2.25 to 2.42 Å) bonds per nm², for the two new faces together.", "The slab's atoms weren't shaken in DFT, so any distortion that orders the orbitals at the face may have been missed. In our tests with a U on six faces whose ions have a choice of orbitals, shaking lowered two surface energies, by 12 and 23%.", "The slab is bare and stoichiometric. A learned potential (PET-OMat, with Tb for Gd) chose its cut and starting positions, from which r²SCAN relaxed it, with its middle held. A reconstruction may have been missed.", "The remaining notes are on the crystal's structure and ground state.", "The gap in r²SCAN is typically 20 to 30% too narrow, by our tests.", "r²SCAN can choose the wrong magnetic order, or give one to a crystal that really has none."], "caution": "Some of these results are doubtful; see the notes after them.", "structure": {"cell": {"a": 14.57, "b": 6.811, "c": 10.578, "beta": 122.15}, "sites": [["Gd", "8f", 0.0369, 0.246, 0.4641], ["Gd", "8f", 0.1422, 0.1253, 0.8338], ["Si", "8f", 0.1806, 0.4102, 0.3089], ["O", "8f", 0.0181, 0.0947, 0.8978], ["O", "8f", 0.0909, 0.4966, 0.6465], ["O", "8f", 0.1186, 0.2138, 0.3174], ["O", "8f", 0.1987, 0.4367, 0.9388], ["O", "8f", 0.2049, 0.1433, 0.6729]], "relaxed_in": "r²SCAN", "starting_structure": "a calculated one from the Open Quantum Materials Database", "slab": {"atoms": 96, "thickness_A": 21.5, "surface_cell": {"a": 6.81, "b": 9.72, "gamma": 69.5}}}, "values": {"surface_energy_J_per_m2": 1.02, "ionisation_energy_eV": 6.5, "electron_affinity_eV": 1.6, "ionisation_energy_hse06_eV": 7.26, "electron_affinity_hse06_eV": 0.95, "gap_at_face_eV": 4.17, "filled_surface_states_above_valence_top_eV": 0.2, "empty_surface_states_below_conduction_bottom_eV": 0.52, "tensile_surface_stress_averaged_over_directions_N_per_m": 1.4, "outer_atoms_move_out_from_slab_middle_A": {"O": -0.46}, "moment_within_spheres_of_topmost_atoms_μB": {"Gd": 6.81}, "their_moment_within_spheres_in_the_crystal_μB": {"Gd": 6.85}}, "ground_state": {"method": "r²SCAN", "program": "dft", "energy_above_hull_meV_per_atom": 0, "magnetic_order": "antiferromagnetic"}, "notes_on_the_results": {"notes": ["Relaxing moves O atoms by up to 1.2 Å, so the values are of a face that has rearranged, and may no longer end as it was cut."]}, "run_times": {"this_property": ["The learned potential PET-OMat, first guess at the structure, which DFT may not use (32 atoms): 8 s on 4 vCPUs (AMD EPYC).", "The learned potential PET-OMat, screening and relaxations of candidate slabs, 4 runs: from 1.9 min (at most 96 atoms, 1 face) to 9.5 min (at most 96 atoms, 12 faces) on 16 vCPUs, summing to 17 min.", "r²SCAN relaxation in a fixed cell, 5 runs (6 k-points, spin-polarised, cell with vacuum): from 60 s (64 atoms, 7 steps) to 3.8 min (96 atoms, 8 steps) on 16 vCPUs, summing to 11 min.", "r²SCAN single point, 10 runs (spin-polarised): from 11 s (32 atoms, 3×3×3 k-mesh) to 3.1 min (64 atoms, 6 k-points, cell with vacuum) on 16 vCPUs, summing to 14 min.", "r²SCAN single point with band energies, 3 runs (spin-polarised): from 10 s (32 atoms, 18 k-points, bands at 1 k-point) to 6.1 min (96 atoms, 9 k-points, bands at 17 k-points, cell with vacuum) on 16 vCPUs, summing to 12 min.", "r²SCAN single point with band energies (32 atoms, 12 k-points, bands at 1 k-point, spin-polarised): 20 s on 4 vCPUs (AMD EPYC).", "HSE06 single point with band energies (32 atoms, 12 k-points, bands at 2 k-points, spin-polarised): 72 s on 16 vCPUs (Intel Xeon).", "HSE06 single point, 2 runs (64 atoms, 4 k-points, spin-polarised, cell with vacuum): 3.4 to 5.6 min each on 16 vCPUs (Intel Xeon).", "Together these used 17 vCPU-hours.", "These runs were for 3 cuts of its faces together."]}}